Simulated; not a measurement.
{"formula": "NaTlBa2Br6", "space_group": "R3", "property": "refractive index and optical absorption", "method": {"name": "r²SCAN+rVV10 by independent particles, moved to HSE06's gap, without excitons, local fields, phonons or spin–orbit coupling", "program": "dft", "known_error": "In our tests on 54 crystals with direct gaps over 1.2 eV, it missed the refractive index measured below the gap by 3% on average, while Abbe numbers were about a quarter too high, and absorption near the edge was often only half the measured."}, "notes": ["If p, d or f levels of Tl form a band edge, spin–orbit coupling mixes them, which can brighten a weak or forbidden transition, though not one that parity forbids, and can shrink the spread between polarisations.", "The onsets share the error of HSE06's gap. In our tests on ten halides of Tl or Pb, HSE06 without spin–orbit coupling missed the measured gap by 0.3 eV on average, either way.", "In our tests on five halides of Tl or Pb, HSE06's gap with the coupling was 0.4 to 1.0 eV narrower than the measured one.", "Coordinates of k are in the reciprocal axes of the conventional cell.", "The remaining notes are on the crystal's structure and ground state.", "Without spin–orbit coupling, the gap in r²SCAN+rVV10 of a halide of Tl or Pb is typically about 10% too narrow.", "With spin–orbit coupling a gap in r²SCAN+rVV10 is usually too narrow, so it needn't be nearer the real one than the gap without."], "caution": "Some of these results are doubtful; see the notes after them.", "values": {"refractive_index_at_long_wavelengths": 1.79, "electronic_permittivity": 3.19, "refractive_index_at_589_nm": 1.83, "refractive_index_at_589_nm_by_polarisation": {"across c": 1.84, "along c": 1.81}, "birefringence_at_long_wavelengths": 0.025, "birefringence_at_589_nm": 0.027, "abbe_number": 26, "onset_of_direct_absorption_at_1_per_μm_eV": 4.91, "onset_above_band_gap_eV": 0.01, "onset_of_direct_absorption_at_10_per_μm_eV": 5.22, "direct_absorption_at_589_nm_per_μm": 0, "efficiency_of_an_ideal_solar_cell_0.5_μm_thick_by_direct_absorption_percent": 0.0}, "structure": {"cell": {"a": 8.055, "c": 20.621}, "sites": [["Na", "3a", 0, 0, 0], ["Tl", "3a", 0, 0, 0.4918], ["Ba", "3a", 0, 0, 0.207], ["Ba", "3a", 0, 0, 0.6995], ["Br", "9b", 0.0071, 0.3712, 0.2657], ["Br", "9b", 0.0516, 0.6688, 0.7619]], "relaxed_in": "r²SCAN+rVV10", "starting_structure": "a calculated one from the Alexandria database"}, "ground_state": {"method": "r²SCAN+rVV10", "program": "dft", "energy_above_hull_meV_per_atom": 103, "magnetic_order": "none"}, "notes_on_the_results": {"notes": ["Every transition is moved up by 0.53 eV, which makes the least direct gap 4.90 eV, as in HSE06. That is also its band gap.", "The transition across r²SCAN+rVV10's least direct gap, at the zone-boundary point k = (0, 0, 1.5), is weak: its Kane energy 2|p|²/m is 0.92 eV, as a mean over polarisations (0.00 across c and 2.8 along c). The first transition at that point whose mean Kane energy is 1 eV or more lies 0.98 eV higher.", "Some polarisation reaches 1 per μm at 4.90 eV, and at 5.13 eV all of them do, a spread of 0.23 eV. By axis, it is first reached at 5.13 eV across c and 4.90 eV along c.", "Up to 12 eV, the mean ε₂, smoothed by 0.1 eV, has peaks of 1.5 at 5.3 eV, 5.0 at 6.7 eV and 3.4 at 8.7 eV.", "Spin–orbit coupling, which is left out, narrows the least direct gap by 0.24 eV, and may move the onsets by as much."]}, "run_times": {"this_property": ["HSE06 single point with band energies (10 atoms, 16 k-points, bands at 2 k-points): 22 s on 16 vCPUs (Intel Xeon).", "r²SCAN+rVV10 single point with independent-particle optics (10 atoms, 50 k-points, 117 bands, k·p interpolation between the k-points): 62 s on 4 vCPUs (Intel Xeon).", "r²SCAN+rVV10 single point with independent-particle optics (10 atoms, 50 k-points, 1 k-point for the optics, 40 empty bands): 65 s on 4 vCPUs (Intel Xeon).", "Together these used 14 vCPU-minutes."]}}